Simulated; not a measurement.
{"formula": "Tl6TaVS8", "space_group": "P-43m", "property": "effective masses", "method": {"name": "r²SCAN+rVV10 without spin–orbit coupling or phonons, as the bare bands' conductivity masses, averaged over each edge's carriers at 300 K", "program": "The DFT code and BoltzTraP2 26.3.1", "known_error": "Without spin–orbit coupling, masses in compounds of Tl, Pb, Bi, Po or At can be far off, and in our tests on two lead chalcogenides were about four times the measured ones or more."}, "notes": ["The distance to the next band is the least at one k-point, among the states within 0.1 eV of the edge.", "Spin–orbit coupling on its heavy atoms can change the masses markedly.", "Spin–orbit coupling splits a degenerate valence top, and in our tests on nine cubic crystals made the holes' density-of-states mass 1.8 times lighter.", "The calculated cell is nearly 2 copies of a smaller one. That folds the bands, so the next band can be the same one, brought from another wavevector.", "The remaining notes are on the crystal's structure and ground state.", "The gap in r²SCAN+rVV10 is typically 20 to 30% too narrow, by our tests."], "structure": {"cell": {"a": 7.579}, "sites": [["Tl", "3c", 0, 0.5, 0.5], ["Tl", "3d", 0.5, 0, 0], ["Ta", "1a", 0, 0, 0], ["V", "1b", 0.5, 0.5, 0.5], ["S", "4e", 0.1733, 0.1733, 0.1733], ["S", "4e", 0.6643, 0.6643, 0.6643]], "relaxed_in": "r²SCAN+rVV10", "starting_structure": "a calculated one from the Materials Project"}, "values": {"electron_mass_mₑ": 2.1, "electron_density_of_states_mass_mₑ": 3.9, "effective_density_of_conduction_states_at_300_K_per_cm3": 1.9e+20, "distance_to_the_next_conduction_band_eV": 0.01, "hole_mass_mₑ": 1.6, "hole_density_of_states_mass_mₑ": 5.8, "effective_density_of_valence_states_at_300_K_per_cm3": 3.5e+20, "distance_to_the_next_valence_band_eV": 0.0}, "ground_state": {"method": "r²SCAN+rVV10", "program": "dft", "energy_above_hull_meV_per_atom": 2, "magnetic_order": "none"}, "notes_on_the_results": {"notes": ["Two bands meet at the valence top, to within 5 meV."]}, "run_times": {"this_property": ["r²SCAN+rVV10 single point with band energies (16 atoms, 3×3×3 k-mesh, bands at 14 k-points): 24 s on 4 vCPUs (Intel Xeon).", "r²SCAN+rVV10 single point with band energies, 5 runs (16 atoms, 3×3×3 k-mesh): from 11 s (bands at 185 k-points) to 70 s (bands at 320 k-points) on 16 vCPUs, summing to 2.4 min.", "BoltzTraP2, band interpolation and Boltzmann transport (16 atoms, 9 bands, 266 irreducible k-points): 7 s on 4 vCPUs (AMD EPYC).", "Together these used 40 vCPU-minutes."]}}